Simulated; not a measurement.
{"material": "amorphous Zn₅₁In₃₁Al₁₈ oxide", "family": "amorphous oxide semiconductors", "design": {"base": "Zn", "second": "In", "second_percent": 31, "third": "Al", "third_percent": 18, "fourth": null, "fourth_percent": 0}, "nominal_atomic_percent": {"Al": 8.02, "In": 13.81, "O": 55.46, "Zn": 22.72}, "method": "One cell of this glass, which learned potentials quenched from the melt and DFT then relaxed. One cell's values scatter about the glass's. Springs kept the hot anions from pairing. So fast a quench leaves more disorder than a real glass has, and the composition may really crystallise or unmix. VASP then calculated the cells in r²SCAN+rVV10 at one k-point, without spin. A cell counts as relaxed if no force is over 0.15 eV/Å. A learned potential proposes how the ions follow a strain or a field, and directions in which it slides are pinned. That can leave one cell's modulus a fifth too high. The moduli are Voigt's averages, an upper bound. Neighbours are counted within 1.32 times the cation's usual distance to its three nearest anions, and their means are over the cations. The mean bond length averages each kind of bond's median. The formation energy is from the elements' crystals and molecules, whose runs had their own cutoff and k-meshes, with no correction. The electrons' responses are plain r²SCAN's. The spectrum is of independent electrons on a finer mesh, with the empty bands raised by HSE06's shift. Tauc's line is fitted where α is 30,000 to 200,000 per cm, and no gap is given where it ends well below the cells' lowest transitions. The index is at 633 nm, from ε∞ in a finite field, with that spectrum's dispersion.", "check_against_measurements": {"summary": "Against measurements on dense films and bulk glasses of oxides and oxynitrides, this method's mean error, and its root-mean-square error in a change, were: density 1% low and 5% (45 cases); Young's modulus 18% low and 21% (29 cases); index 1% high and 3% (34 cases); dielectric constant κ 3% low and 37% (76 cases); Tauc gap 13% low and 23% (31 cases, and 1 with no value). Over amorphous materials of all sorts, they were 1% high and 2% for 50 bond lengths, and 1% high and 13% for 53 coordination numbers. No formation energy or thermal conductivity was compared.", "properties": {"density": {"bar": "met", "least_change_taken_as_resolved": "12%"}, "Young's modulus": {"bar": "missed, with an error in a change of 21% (23% among films), against a bar of 11% and 64% for predicting no change", "least_change_taken_as_resolved": "26%"}, "refractive index": {"bar": "missed, with an error in a change of 4.1% among films, against a bar of 3.5% and 19% for predicting no change", "least_change_taken_as_resolved": "7%"}, "dielectric constant κ": {"bar": "missed, with an error in a change of 37% (45% among films), against a bar of 15% and 90% for predicting no change", "least_change_taken_as_resolved": "57%"}, "mean bond length": {"bar": "missed, with an error in a change of 2.7% among films, against a bar of 2% and 22% for predicting no change", "least_change_taken_as_resolved": "4%"}, "mean coordination number": {"bar": "missed, with an error in a change of 13% (15% among films), against a bar of 10% and 69% for predicting no change", "least_change_taken_as_resolved": "17%"}}}, "atoms_in_the_cell": {"Al": 8, "In": 14, "O": 56, "Zn": 23}, "density_g_per_cm3": 5.416, "youngs_modulus_gpa": 107.117, "mean_coordination": 4.556, "mean_bond_length_angstrom": 2.015, "formation_energy_ev_per_atom": -1.946, "bulk_modulus_gpa": 111.97, "shear_modulus_gpa": 39.952, "failures": [], "structure_from_the_learned_potential": {"cubic_cell_side_angstrom": 10.914, "positions_angstrom": {"Al": [[4.524, 6.289, 7.319], [2.762, 0.585, 9.795], [6.796, 3.892, 2.034], [9.523, 0.317, 4.468], [8.743, 6.414, 9.212], [9.046, 5.441, 3.601], [4.735, 7.352, 1.92], [4.413, 10.003, 3.488]], "In": [[8.545, 3.978, 10.545], [3.87, 2.74, 3.78], [5.789, 9.112, 5.942], [6.106, 0.742, 9.163], [7.726, 8.772, 3.147], [0.946, 3.303, 8.701], [9.469, 4.357, 6.809], [0.663, 8.641, 4.162], [10.17, 0.903, 10.156], [0.988, 7.035, 7.438], [1.422, 4.864, 2.966], [6.885, 1.185, 5.176], [8.951, 7.674, 6.16], [3.985, 1.355, 6.757]], "O": [[2.598, 1.356, 5.121], [1.273, 5.678, 1.112], [10.883, 1.364, 4.14], [7.894, 2.954, 6.31], [4.604, 5.361, 8.783], [2.737, 3.017, 7.478], [0.588, 4.978, 7.307], [8.198, 2.935, 1.44], [7.386, 4.857, 3.386], [3.904, 9.049, 4.906], [3.917, 0.673, 2.87], [1.538, 6.868, 3.814], [2.544, 9.911, 10.499], [10.646, 2.496, 7.047], [3.345, 0.037, 8.24], [9.4, 5.953, 10.795], [5.539, 9.679, 9.726], [10.296, 4.284, 3.178], [7.639, 8.878, 7.263], [5.317, 3.048, 2.289], [1.302, 10.065, 2.836], [9.65, 9.574, 3.831], [8.862, 0.208, 6.081], [9.789, 7.2, 8.1], [10.507, 10.111, 9.042], [1.303, 1.543, 9.954], [0.069, 8.376, 6.098], [7.247, 7.109, 9.854], [5.839, 0.156, 6.773], [4.662, 6.454, 3.412], [2.353, 4.188, 10.014], [9.275, 5.787, 5.323], [7.188, 7.719, 4.879], [2.046, 7.574, 9.148], [2.689, 4.298, 4.481], [5.443, 2.499, 8.257], [10.09, 0.951, 1.31], [3.848, 1.757, 10.568], [6.796, 4.927, 0.565], [8.232, 0.73, 8.954], [8.3, 4.85, 8.516], [5.249, 2.49, 5.358], [4.175, 6.671, 0.427], [4.006, 8.941, 2.13], [5.673, 5.472, 6.269], [8.254, 1.197, 3.582], [6.417, 0.677, 0.443], [4.883, 8.006, 7.604], [9.993, 2.917, 9.653], [0.368, 8.57, 0.811], [6.425, 7.875, 1.643], [6.166, 10.191, 3.972], [9.123, 6.9, 2.563], [2.933, 6.4, 6.503], [2.044, 2.75, 2.328], [8.279, 9.777, 1.395]], "Zn": [[2.252, 2.848, 0.476], [10.663, 6.78, 1.185], [6.522, 9.556, 0.483], [9.021, 10.054, 7.877], [0.825, 8.946, 9.859], [3.676, 9.048, 8.956], [10.278, 9.95, 1.74], [6.493, 8.371, 8.706], [3.298, 7.118, 4.624], [4.856, 1.405, 1.288], [2.261, 9.222, 1.359], [1.784, 0.959, 3.209], [6.171, 3.714, 6.844], [3.986, 3.512, 9.082], [2.499, 6.082, 10.569], [6.174, 5.951, 4.488], [0.944, 1.927, 5.754], [7.813, 6.662, 0.987], [2.325, 4.512, 6.302], [8.874, 1.705, 7.423], [9.916, 2.472, 2.654], [7.972, 0.889, 1.599], [5.598, 5.918, 10.284]]}}, "structure_relaxed_by_dft": {"cubic_cell_side_angstrom": 10.899, "positions_angstrom": {"Al": [[4.517, 6.284, 7.311], [2.754, 0.581, 9.78], [6.78, 3.887, 2.03], [9.502, 0.309, 4.468], [8.747, 6.406, 9.198], [9.037, 5.43, 3.6], [4.73, 7.345, 1.9], [4.404, 9.993, 3.484]], "In": [[8.503, 3.958, 10.512], [3.858, 2.729, 3.781], [5.783, 9.102, 5.939], [6.09, 0.744, 9.164], [7.714, 8.765, 3.141], [0.945, 3.306, 8.687], [9.463, 4.345, 6.797], [0.658, 8.627, 4.147], [10.153, 0.916, 10.137], [0.998, 7.025, 7.41], [1.425, 4.854, 2.969], [6.871, 1.194, 5.175], [8.945, 7.675, 6.14], [3.986, 1.356, 6.757]], "O": [[2.602, 1.344, 5.123], [1.308, 5.703, 1.131], [10.869, 1.348, 4.148], [7.889, 2.956, 6.284], [4.598, 5.348, 8.766], [2.733, 2.999, 7.473], [0.587, 4.969, 7.293], [8.183, 2.935, 1.436], [7.379, 4.846, 3.379], [3.898, 9.027, 4.898], [3.905, 0.678, 2.87], [1.523, 6.844, 3.834], [2.536, 9.901, 10.49], [10.627, 2.475, 7.055], [3.341, 0.033, 8.227], [9.4, 5.916, 10.777], [5.521, 9.673, 9.711], [10.288, 4.275, 3.175], [7.629, 8.856, 7.251], [5.295, 3.053, 2.289], [1.308, 10.038, 2.827], [9.632, 9.553, 3.825], [8.836, 0.193, 6.079], [9.793, 7.19, 8.081], [10.501, 10.114, 9.017], [1.299, 1.544, 9.946], [0.078, 8.373, 6.083], [7.26, 7.109, 9.851], [5.831, 0.157, 6.768], [4.647, 6.428, 3.38], [2.343, 4.184, 10.004], [9.257, 5.783, 5.32], [7.172, 7.712, 4.87], [2.049, 7.571, 9.12], [2.708, 4.304, 4.473], [5.461, 2.507, 8.264], [10.085, 0.95, 1.309], [3.845, 1.76, 10.539], [6.771, 4.912, 0.554], [8.216, 0.743, 8.962], [8.278, 4.848, 8.492], [5.237, 2.499, 5.357], [4.173, 6.719, 0.383], [4.016, 8.935, 2.122], [5.67, 5.483, 6.259], [8.237, 1.192, 3.579], [6.403, 0.682, 0.445], [4.879, 7.996, 7.595], [9.995, 2.937, 9.659], [0.365, 8.548, 0.806], [6.421, 7.861, 1.649], [6.155, 10.187, 3.967], [9.11, 6.894, 2.567], [2.929, 6.39, 6.503], [2.022, 2.753, 2.331], [8.27, 9.761, 1.381]], "Zn": [[2.227, 2.836, 0.478], [10.644, 6.756, 1.183], [6.489, 9.54, 0.494], [8.995, 10.034, 7.885], [0.817, 8.932, 9.837], [3.662, 9.015, 8.946], [10.268, 9.933, 1.731], [6.483, 8.363, 8.703], [3.299, 7.085, 4.616], [4.838, 1.404, 1.286], [2.261, 9.179, 1.35], [1.768, 0.952, 3.208], [6.17, 3.725, 6.846], [3.985, 3.503, 9.083], [2.498, 6.084, 10.537], [6.164, 5.948, 4.471], [0.943, 1.897, 5.768], [7.809, 6.653, 0.98], [2.34, 4.495, 6.295], [8.847, 1.694, 7.412], [9.906, 2.465, 2.643], [7.959, 0.885, 1.598], [5.602, 5.932, 10.252]]}}, "run_times": ["melt and quench on the learned potential PET-MAD-S 1.6 (with VASP's single points, to correct its pressure), 6 runs (101 atoms): 2,622 to 4,436 s each on 16 vCPUs (AMD EPYC).", "r²SCAN+rVV10 relaxation in VASP, 6 runs (101 atoms): 921 to 5,617 s each on 16 vCPUs (AMD EPYC, Intel Xeon).", "r²SCAN response to a field in VASP, 4 runs (101 atoms): 1,322 to 5,087 s each on 16 vCPUs (AMD EPYC, Intel Xeon).", "r²SCAN+rVV10 force constants in VASP, 4 runs (101 atoms): 2,130 to 3,212 s each on 16 vCPUs (AMD EPYC, Intel Xeon).", "r²SCAN+rVV10 elastic constants in VASP, 6 runs (101 atoms): 2,708 to 3,767 s each on 16 vCPUs (AMD EPYC).", "HSE06 levels in VASP, 4 runs (101 atoms): 204 to 428 s each on 16 vCPUs (AMD EPYC, Intel Xeon).", "r²SCAN optical spectrum in VASP, 4 runs (101 atoms): 1,107 to 2,298 s each on 16 vCPUs (AMD EPYC, Intel Xeon)."]}